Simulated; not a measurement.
{"formula": "Tm2Sn2O7", "space_group": "Fd-3m", "property": "band gap under pressure", "method": {"name": "r²SCAN, from cells of slightly less and more volume with the shape and atoms relaxed, at 0 K", "program": "our DFT code", "known_error": "In our tests of r²SCAN on nine mostly stiff crystals without moments, the gap's dE/d ln V was on average 1.0 eV from the measured one and its dE/dP 7 meV per GPa, though a soft crystal's error per GPa can be many times that; none of those tests used our PAW files with 4f in the core."}, "notes": ["With 4f held in the core, the band edges are those of the other electrons, and the real crystal may have a 4f level between them.", "The slopes leave out spin–orbit coupling, which can change them.", "The remaining notes are on the crystal's structure and ground state.", "Tm is calculated as trivalent, with its 4f electrons held in the core, so their moment and levels are left out. Its PAW file is pslibrary's, regenerated with an added f projector that was set by agreement with VASP.", "Tm's empty 4f level may really lie below the conduction band, and narrow the gap.", "The gap in r²SCAN is usually too narrow, unless a real 4f level lies inside it.", "The ground state's values with spin–orbit coupling are our DFT code's without it, plus the changes that VASP finds in r²SCAN, since our DFT code can't add it with our PAW files that hold 4f electrons in the core."], "structure": {"origin_choice": 2, "cell": {"a": 10.298}, "sites": [["Tm", "16c", 0, 0, 0], ["Sn", "16d", 0.5, 0.5, 0.5], ["O", "8a", 0.125, 0.125, 0.125], ["O", "48f", 0.4096, 0.125, 0.125]], "relaxed_in": "r²SCAN", "starting_structure": "a calculated one from the Materials Project"}, "values": {"gap_slope_with_pressure_meV_per_GPa": 33.7, "gap_slope_with_log_volume_eV": -6.52, "least_direct_gap_slope_with_log_volume_eV": -6.52, "hydrostatic_bulk_modulus_GPa": 194}, "ground_state": {"method": "r²SCAN", "program": "our DFT code", "energy_above_hull_meV_per_atom": 0, "band_gap_eV": 3.55, "band_gap_with_spin_orbit_eV": 3.54, "magnetic_order_without_4f_moments": "none"}, "notes_on_the_results": {"notes": ["With 2% less and more volume (steps of 0.02 in ln V), and the shape and atoms relaxed, the pressure changes by +4.04 and −3.70 GPa, which is a bulk modulus of 194 GPa.", "The r²SCAN gap changes by +129 meV when squeezed and by −131 meV when stretched, so dE/d ln V is −6.52 eV and dE/dP is 33.7 meV per GPa.", "The gap stays direct, so the least direct gap has nearly the same slope."]}, "run_times": {"this_property": ["Our DFT code, r²SCAN relaxation in a fixed cell, 3 runs (22 atoms, 5×5×5 k-mesh): from 8 s (1 step) to 12 s (3 steps) on 16 vCPUs (AMD EPYC), summing to 28 s.", "Our DFT code, r²SCAN single point with band energies, 3 runs (22 atoms, 4×4×4 k-mesh, bands at 8 k-points): 10 to 11 s each on 4 vCPUs (AMD EPYC), summing to 32 s.", "Together these used 9.6 vCPU-minutes."]}}